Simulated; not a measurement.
{"series": "Ge on the Si site of amorphous SiO₂ in a stack of monoclinic HfO₂(001) on amorphous SiO₂, by its depth at interface 2, monoclinic HfO₂(001) over amorphous SiO₂", "what_changes": "its depth, and with it the local bonds and strain, and the potential of any built-in field, which in a glass is an accident of this small cell", "about": "These values are gathered from the members' own records, and the series may have further members that aren't given here. A pair of members is compared in the methods that have both. The methods disagree on it if two put it in opposite orders, each by more than any stated margin, and it's otherwise too close to tell if one is within that margin. Signs are counted likewise. A percentage is null where the mean size is within the margin. Agreement between methods doesn't show that they're right.", "quantities": [{"quantity": "the level 0/−1, in eV over the valence edge of monoclinic HfO₂", "methods_and_checks": ["Plane-wave PAW DFT, with waves that fade out about a cutoff of 510 eV and end at 561, the one k-point (¼, ¼, ¼) and 0.01 eV of Gaussian smearing. The meta-GGA r²SCAN and the screened hybrid HSE06 each relaxed all the atoms, at a fixed lattice. Each cell is a periodic stack of 200 to 350 atoms or so, and a charge's images are corrected for in a model of layered dielectrics. Each charge has the lowest form that a search found near that site with the charge kept at the defect. Where a level lies outside the stack's gap, one of its charges is only metastable, and may lie several eV over a form that gives its carrier to the bands. A layer's band edges are calculated apart, in the same functional on a k-mesh, and lined up by the potential at its inner atoms. They are the bulk material's, and lack a thin layer's confinement, though a monolayer's are those of the lone sheet. A crystal's have r²SCAN's shift from spin–orbit coupling, which nothing else has, and a glass's lie in the tails of its bands. Against 10 measured levels of dangling bonds at Si and SiC under SiO₂, HSE06 was 0.58 eV off on average (28% of the gap). That failed our check, as it did no better between like cases than predicting no change. On Si its +1/0 levels were on average 0.31 eV too low (28%), and its 0/−1 levels 0.13 eV too high (12%). On SiC those of a C adatom over a second-layer C, which may not be the measured centre, were 2.01 eV too high (62%). Against 46 measured levels of main-group defects in bulk crystals, placed in the middle of such stacks' channels, HSE06 gave a value for 43, and was 0.13 eV off on average (7% of the gap). That missed our marks, but beat predicting no change between like cases. Against 24 measured levels of transition metals placed likewise, HSE06 was 0.18 eV off on average (13% of the gap). That passed our check. Against 9 measured levels in insulators, which are less surely assigned, HSE06 gave a value for 7, and was 0.54 eV off on average (8% of the insulator's calculated gap), mostly too low. That missed our marks, but beat predicting no change between like cases. Against 36 measured valence offsets at insulators, HSE06 was 0.73 eV off on average (36% of their size), mostly too low. That missed our marks, but beat predicting no change between like cases. HSE06's isotropic hyperfine couplings were a median of 22% from 9 measured ones. That missed our marks, but beat predicting no change between like cases."], "members": [{"member": "6.2 Å into the amorphous SiO₂ from interface 2, monoclinic HfO₂(001) over amorphous SiO₂ (at Si158, which was bonded to four O)", "note": "In HSE06 these two charges are never the lowest together. A cell of twice the area moves HSE06's energy of charge −2 by +0.27 eV, so the values aren't converged to better than that.", "HSE06": 6.3, "HISS": 7.22, "TASK": 5.9, "r²SCAN": 5.36}, {"member": "2.6 Å into the amorphous SiO₂ from interface 2, monoclinic HfO₂(001) over amorphous SiO₂ (at Si182, which was bonded to four O)", "note": "In HSE06 these two charges are never the lowest together.", "HSE06": 5.34, "HISS": 6.16, "TASK": 5.22, "r²SCAN": 4.43}, {"member": "1.6 Å into the amorphous SiO₂ from interface 2, monoclinic HfO₂(001) over amorphous SiO₂ (at Si181, which was bonded to four O)", "note": "In HSE06 these two charges are never the lowest together. In HSE06 these atoms have left their sites in the clean stack, by up to 1.6 Å: in charge −1 and −2, Ge268. The energies and levels of such a charge include that rearrangement.", "HSE06": 5.62, "HISS": 6.37, "TASK": 4.85, "r²SCAN": 4.71}, {"member": "0.7 Å into the amorphous SiO₂ from interface 2, monoclinic HfO₂(001) over amorphous SiO₂ (at Si187, which was bonded to four O)", "note": "In HSE06 these two charges are never the lowest together. In HSE06 these atoms have left their sites in the clean stack, by up to 2.7 Å: in charge −1 and −2, Ge268. The energies and levels of such a charge include that rearrangement.", "HSE06": 4.55, "HISS": 5.32, "TASK": 3.55, "r²SCAN": 3.63}], "agreement": {"margin": 0.05, "HISS against HSE06": {"on_each_member's_sign": {"agree": 4, "disagree": 0}, "on_each_pair's_order": {"agree": 6, "disagree": 0}, "mean_difference": 0.815, "mean_absolute_difference_as_percent_of_the_mean_size": 14.9, "mean_absolute_difference_in_changes_between_members_as_percent_of_their_mean_size": 10.1}, "TASK against HSE06": {"on_each_member's_sign": {"agree": 4, "disagree": 0}, "on_each_pair's_order": {"agree": 5, "disagree": 1}, "mean_difference": -0.573, "mean_absolute_difference_as_percent_of_the_mean_size": 10.5, "mean_absolute_difference_in_changes_between_members_as_percent_of_their_mean_size": 54.4}, "r²SCAN against HSE06": {"on_each_member's_sign": {"agree": 4, "disagree": 0}, "on_each_pair's_order": {"agree": 6, "disagree": 0}, "mean_difference": -0.92, "mean_absolute_difference_as_percent_of_the_mean_size": 16.9, "mean_absolute_difference_in_changes_between_members_as_percent_of_their_mean_size": 1.8}}}, {"quantity": "the level 0/−2, in eV over the valence edge of monoclinic HfO₂", "methods_and_checks": ["Plane-wave PAW DFT, with waves that fade out about a cutoff of 510 eV and end at 561, the one k-point (¼, ¼, ¼) and 0.01 eV of Gaussian smearing. The meta-GGA r²SCAN and the screened hybrid HSE06 each relaxed all the atoms, at a fixed lattice. Each cell is a periodic stack of 200 to 350 atoms or so, and a charge's images are corrected for in a model of layered dielectrics. Each charge has the lowest form that a search found near that site with the charge kept at the defect. Where a level lies outside the stack's gap, one of its charges is only metastable, and may lie several eV over a form that gives its carrier to the bands. A layer's band edges are calculated apart, in the same functional on a k-mesh, and lined up by the potential at its inner atoms. They are the bulk material's, and lack a thin layer's confinement, though a monolayer's are those of the lone sheet. A crystal's have r²SCAN's shift from spin–orbit coupling, which nothing else has, and a glass's lie in the tails of its bands. Against 10 measured levels of dangling bonds at Si and SiC under SiO₂, HSE06 was 0.58 eV off on average (28% of the gap). That failed our check, as it did no better between like cases than predicting no change. On Si its +1/0 levels were on average 0.31 eV too low (28%), and its 0/−1 levels 0.13 eV too high (12%). On SiC those of a C adatom over a second-layer C, which may not be the measured centre, were 2.01 eV too high (62%). Against 46 measured levels of main-group defects in bulk crystals, placed in the middle of such stacks' channels, HSE06 gave a value for 43, and was 0.13 eV off on average (7% of the gap). That missed our marks, but beat predicting no change between like cases. Against 24 measured levels of transition metals placed likewise, HSE06 was 0.18 eV off on average (13% of the gap). That passed our check. Against 9 measured levels in insulators, which are less surely assigned, HSE06 gave a value for 7, and was 0.54 eV off on average (8% of the insulator's calculated gap), mostly too low. That missed our marks, but beat predicting no change between like cases. Against 36 measured valence offsets at insulators, HSE06 was 0.73 eV off on average (36% of their size), mostly too low. That missed our marks, but beat predicting no change between like cases. HSE06's isotropic hyperfine couplings were a median of 22% from 9 measured ones. That missed our marks, but beat predicting no change between like cases."], "members": [{"member": "6.2 Å into the amorphous SiO₂ from interface 2, monoclinic HfO₂(001) over amorphous SiO₂ (at Si158, which was bonded to four O)", "note": "A cell of twice the area moves HSE06's energy of charge −2 by +0.27 eV, so the values aren't converged to better than that.", "HSE06": 5.47, "HISS": 6.27, "TASK": 5.22, "r²SCAN": 4.62}, {"member": "2.6 Å into the amorphous SiO₂ from interface 2, monoclinic HfO₂(001) over amorphous SiO₂ (at Si182, which was bonded to four O)", "HSE06": 4.3, "HISS": 5.02, "TASK": 4.07, "r²SCAN": 3.46}, {"member": "1.6 Å into the amorphous SiO₂ from interface 2, monoclinic HfO₂(001) over amorphous SiO₂ (at Si181, which was bonded to four O)", "note": "In HSE06 these atoms have left their sites in the clean stack, by up to 1.6 Å: in charge −1 and −2, Ge268. The energies and levels of such a charge include that rearrangement.", "HSE06": 4.62, "HISS": 5.37, "TASK": 4.03, "r²SCAN": 3.77}, {"member": "0.7 Å into the amorphous SiO₂ from interface 2, monoclinic HfO₂(001) over amorphous SiO₂ (at Si187, which was bonded to four O)", "note": "In HSE06 these atoms have left their sites in the clean stack, by up to 2.7 Å: in charge −1 and −2, Ge268. The energies and levels of such a charge include that rearrangement.", "HSE06": 3.65, "HISS": 4.38, "TASK": 2.96, "r²SCAN": 2.81}], "agreement": {"margin": 0.05, "HISS against HSE06": {"on_each_member's_sign": {"agree": 4, "disagree": 0}, "on_each_pair's_order": {"agree": 6, "disagree": 0}, "mean_difference": 0.75, "mean_absolute_difference_as_percent_of_the_mean_size": 16.6, "mean_absolute_difference_in_changes_between_members_as_percent_of_their_mean_size": 4.5}, "TASK against HSE06": {"on_each_member's_sign": {"agree": 4, "disagree": 0}, "on_each_pair's_order": {"agree": 5, "disagree": 0, "too_close_to_tell": 1}, "mean_difference": -0.44, "mean_absolute_difference_as_percent_of_the_mean_size": 9.8, "mean_absolute_difference_in_changes_between_members_as_percent_of_their_mean_size": 29.8}, "r²SCAN against HSE06": {"on_each_member's_sign": {"agree": 4, "disagree": 0}, "on_each_pair's_order": {"agree": 6, "disagree": 0}, "mean_difference": -0.845, "mean_absolute_difference_as_percent_of_the_mean_size": 18.7, "mean_absolute_difference_in_changes_between_members_as_percent_of_their_mean_size": 0.7}}}, {"quantity": "the level −1/−2, in eV over the valence edge of monoclinic HfO₂", "methods_and_checks": ["Plane-wave PAW DFT, with waves that fade out about a cutoff of 510 eV and end at 561, the one k-point (¼, ¼, ¼) and 0.01 eV of Gaussian smearing. The meta-GGA r²SCAN and the screened hybrid HSE06 each relaxed all the atoms, at a fixed lattice. Each cell is a periodic stack of 200 to 350 atoms or so, and a charge's images are corrected for in a model of layered dielectrics. Each charge has the lowest form that a search found near that site with the charge kept at the defect. Where a level lies outside the stack's gap, one of its charges is only metastable, and may lie several eV over a form that gives its carrier to the bands. A layer's band edges are calculated apart, in the same functional on a k-mesh, and lined up by the potential at its inner atoms. They are the bulk material's, and lack a thin layer's confinement, though a monolayer's are those of the lone sheet. A crystal's have r²SCAN's shift from spin–orbit coupling, which nothing else has, and a glass's lie in the tails of its bands. Against 10 measured levels of dangling bonds at Si and SiC under SiO₂, HSE06 was 0.58 eV off on average (28% of the gap). That failed our check, as it did no better between like cases than predicting no change. On Si its +1/0 levels were on average 0.31 eV too low (28%), and its 0/−1 levels 0.13 eV too high (12%). On SiC those of a C adatom over a second-layer C, which may not be the measured centre, were 2.01 eV too high (62%). Against 46 measured levels of main-group defects in bulk crystals, placed in the middle of such stacks' channels, HSE06 gave a value for 43, and was 0.13 eV off on average (7% of the gap). That missed our marks, but beat predicting no change between like cases. Against 24 measured levels of transition metals placed likewise, HSE06 was 0.18 eV off on average (13% of the gap). That passed our check. Against 9 measured levels in insulators, which are less surely assigned, HSE06 gave a value for 7, and was 0.54 eV off on average (8% of the insulator's calculated gap), mostly too low. That missed our marks, but beat predicting no change between like cases. Against 36 measured valence offsets at insulators, HSE06 was 0.73 eV off on average (36% of their size), mostly too low. That missed our marks, but beat predicting no change between like cases. HSE06's isotropic hyperfine couplings were a median of 22% from 9 measured ones. That missed our marks, but beat predicting no change between like cases."], "members": [{"member": "6.2 Å into the amorphous SiO₂ from interface 2, monoclinic HfO₂(001) over amorphous SiO₂ (at Si158, which was bonded to four O)", "note": "In HSE06 these two charges are never the lowest together. A cell of twice the area moves HSE06's energy of charge −2 by +0.27 eV, so the values aren't converged to better than that.", "HSE06": 4.63, "HISS": 5.33, "TASK": 4.53, "r²SCAN": 3.88}, {"member": "2.6 Å into the amorphous SiO₂ from interface 2, monoclinic HfO₂(001) over amorphous SiO₂ (at Si182, which was bonded to four O)", "note": "In HSE06 these two charges are never the lowest together.", "HSE06": 3.27, "HISS": 3.88, "TASK": 2.92, "r²SCAN": 2.5}, {"member": "1.6 Å into the amorphous SiO₂ from interface 2, monoclinic HfO₂(001) over amorphous SiO₂ (at Si181, which was bonded to four O)", "note": "In HSE06 these two charges are never the lowest together. In HSE06 these atoms have left their sites in the clean stack, by up to 1.6 Å: in charge −1 and −2, Ge268. The energies and levels of such a charge include that rearrangement.", "HSE06": 3.62, "HISS": 4.37, "TASK": 3.22, "r²SCAN": 2.82}, {"member": "0.7 Å into the amorphous SiO₂ from interface 2, monoclinic HfO₂(001) over amorphous SiO₂ (at Si187, which was bonded to four O)", "note": "In HSE06 these two charges are never the lowest together. In HSE06 these atoms have left their sites in the clean stack, by up to 2.7 Å: in charge −1 and −2, Ge268. The energies and levels of such a charge include that rearrangement.", "HSE06": 2.75, "HISS": 3.45, "TASK": 2.36, "r²SCAN": 1.99}], "agreement": {"margin": 0.05, "HISS against HSE06": {"on_each_member's_sign": {"agree": 4, "disagree": 0}, "on_each_pair's_order": {"agree": 6, "disagree": 0}, "mean_difference": 0.69, "mean_absolute_difference_as_percent_of_the_mean_size": 19.3, "mean_absolute_difference_in_changes_between_members_as_percent_of_their_mean_size": 7.0}, "TASK against HSE06": {"on_each_member's_sign": {"agree": 4, "disagree": 0}, "on_each_pair's_order": {"agree": 6, "disagree": 0}, "mean_difference": -0.31, "mean_absolute_difference_as_percent_of_the_mean_size": 8.7, "mean_absolute_difference_in_changes_between_members_as_percent_of_their_mean_size": 15.7}, "r²SCAN against HSE06": {"on_each_member's_sign": {"agree": 4, "disagree": 0}, "on_each_pair's_order": {"agree": 6, "disagree": 0}, "mean_difference": -0.77, "mean_absolute_difference_as_percent_of_the_mean_size": 21.6, "mean_absolute_difference_in_changes_between_members_as_percent_of_their_mean_size": 2.7}}}, {"quantity": "the formation energy of charge 0, in eV, with atoms exchanged with their elements", "methods_and_checks": ["Plane-wave PAW DFT, with waves that fade out about a cutoff of 510 eV and end at 561, the one k-point (¼, ¼, ¼) and 0.01 eV of Gaussian smearing. The meta-GGA r²SCAN and the screened hybrid HSE06 each relaxed all the atoms, at a fixed lattice. Each cell is a periodic stack of 200 to 350 atoms or so, and a charge's images are corrected for in a model of layered dielectrics. Each charge has the lowest form that a search found near that site with the charge kept at the defect. Where a level lies outside the stack's gap, one of its charges is only metastable, and may lie several eV over a form that gives its carrier to the bands. A layer's band edges are calculated apart, in the same functional on a k-mesh, and lined up by the potential at its inner atoms. They are the bulk material's, and lack a thin layer's confinement, though a monolayer's are those of the lone sheet. A crystal's have r²SCAN's shift from spin–orbit coupling, which nothing else has, and a glass's lie in the tails of its bands. Against 10 measured levels of dangling bonds at Si and SiC under SiO₂, HSE06 was 0.58 eV off on average (28% of the gap). That failed our check, as it did no better between like cases than predicting no change. On Si its +1/0 levels were on average 0.31 eV too low (28%), and its 0/−1 levels 0.13 eV too high (12%). On SiC those of a C adatom over a second-layer C, which may not be the measured centre, were 2.01 eV too high (62%). Against 46 measured levels of main-group defects in bulk crystals, placed in the middle of such stacks' channels, HSE06 gave a value for 43, and was 0.13 eV off on average (7% of the gap). That missed our marks, but beat predicting no change between like cases. Against 24 measured levels of transition metals placed likewise, HSE06 was 0.18 eV off on average (13% of the gap). That passed our check. Against 9 measured levels in insulators, which are less surely assigned, HSE06 gave a value for 7, and was 0.54 eV off on average (8% of the insulator's calculated gap), mostly too low. That missed our marks, but beat predicting no change between like cases. Against 36 measured valence offsets at insulators, HSE06 was 0.73 eV off on average (36% of their size), mostly too low. That missed our marks, but beat predicting no change between like cases. HSE06's isotropic hyperfine couplings were a median of 22% from 9 measured ones. That missed our marks, but beat predicting no change between like cases."], "members": [{"member": "6.2 Å into the amorphous SiO₂ from interface 2, monoclinic HfO₂(001) over amorphous SiO₂ (at Si158, which was bonded to four O)", "note": "A cell of twice the area moves HSE06's energy of charge −2 by +0.27 eV, so the values aren't converged to better than that.", "HSE06": 3.72, "HISS": 3.93, "r²SCAN": 3.81}, {"member": "2.6 Å into the amorphous SiO₂ from interface 2, monoclinic HfO₂(001) over amorphous SiO₂ (at Si182, which was bonded to four O)", "HSE06": 3.78, "HISS": 3.97, "r²SCAN": 3.86}, {"member": "1.6 Å into the amorphous SiO₂ from interface 2, monoclinic HfO₂(001) over amorphous SiO₂ (at Si181, which was bonded to four O)", "note": "In HSE06 these atoms have left their sites in the clean stack, by up to 1.6 Å: in charge −1 and −2, Ge268. The energies and levels of such a charge include that rearrangement.", "HSE06": 3.91, "HISS": 4.12, "r²SCAN": 3.98}, {"member": "0.7 Å into the amorphous SiO₂ from interface 2, monoclinic HfO₂(001) over amorphous SiO₂ (at Si187, which was bonded to four O)", "note": "In HSE06 these atoms have left their sites in the clean stack, by up to 2.7 Å: in charge −1 and −2, Ge268. The energies and levels of such a charge include that rearrangement.", "HSE06": 3.43, "HISS": 3.64, "r²SCAN": 3.48}], "agreement": {"margin": 0.05, "all methods": {"on_each_member's_sign": {"agree": 4, "disagree": 0}, "on_each_pair's_order": {"agree": 5, "disagree": 0, "too_close_to_tell": 1}}, "HISS against HSE06": {"on_each_member's_sign": {"agree": 4, "disagree": 0}, "on_each_pair's_order": {"agree": 5, "disagree": 0, "too_close_to_tell": 1}, "mean_difference": 0.205, "mean_absolute_difference_as_percent_of_the_mean_size": 5.5, "mean_absolute_difference_in_changes_between_members_as_percent_of_their_mean_size": 4.0}, "r²SCAN against HSE06": {"on_each_member's_sign": {"agree": 4, "disagree": 0}, "on_each_pair's_order": {"agree": 5, "disagree": 0, "too_close_to_tell": 1}, "mean_difference": 0.0725, "mean_absolute_difference_as_percent_of_the_mean_size": 2.0, "mean_absolute_difference_in_changes_between_members_as_percent_of_their_mean_size": 8.7}}}, {"quantity": "the formation energy of charge −1, in eV, with atoms exchanged with their elements and the Fermi level at the valence edge of monoclinic HfO₂", "methods_and_checks": ["Plane-wave PAW DFT, with waves that fade out about a cutoff of 510 eV and end at 561, the one k-point (¼, ¼, ¼) and 0.01 eV of Gaussian smearing. The meta-GGA r²SCAN and the screened hybrid HSE06 each relaxed all the atoms, at a fixed lattice. Each cell is a periodic stack of 200 to 350 atoms or so, and a charge's images are corrected for in a model of layered dielectrics. Each charge has the lowest form that a search found near that site with the charge kept at the defect. Where a level lies outside the stack's gap, one of its charges is only metastable, and may lie several eV over a form that gives its carrier to the bands. A layer's band edges are calculated apart, in the same functional on a k-mesh, and lined up by the potential at its inner atoms. They are the bulk material's, and lack a thin layer's confinement, though a monolayer's are those of the lone sheet. A crystal's have r²SCAN's shift from spin–orbit coupling, which nothing else has, and a glass's lie in the tails of its bands. Against 10 measured levels of dangling bonds at Si and SiC under SiO₂, HSE06 was 0.58 eV off on average (28% of the gap). That failed our check, as it did no better between like cases than predicting no change. On Si its +1/0 levels were on average 0.31 eV too low (28%), and its 0/−1 levels 0.13 eV too high (12%). On SiC those of a C adatom over a second-layer C, which may not be the measured centre, were 2.01 eV too high (62%). Against 46 measured levels of main-group defects in bulk crystals, placed in the middle of such stacks' channels, HSE06 gave a value for 43, and was 0.13 eV off on average (7% of the gap). That missed our marks, but beat predicting no change between like cases. Against 24 measured levels of transition metals placed likewise, HSE06 was 0.18 eV off on average (13% of the gap). That passed our check. Against 9 measured levels in insulators, which are less surely assigned, HSE06 gave a value for 7, and was 0.54 eV off on average (8% of the insulator's calculated gap), mostly too low. That missed our marks, but beat predicting no change between like cases. Against 36 measured valence offsets at insulators, HSE06 was 0.73 eV off on average (36% of their size), mostly too low. That missed our marks, but beat predicting no change between like cases. HSE06's isotropic hyperfine couplings were a median of 22% from 9 measured ones. That missed our marks, but beat predicting no change between like cases."], "members": [{"member": "6.2 Å into the amorphous SiO₂ from interface 2, monoclinic HfO₂(001) over amorphous SiO₂ (at Si158, which was bonded to four O)", "note": "A cell of twice the area moves HSE06's energy of charge −2 by +0.27 eV, so the values aren't converged to better than that.", "HSE06": 10.02, "HISS": 11.15, "r²SCAN": 9.17}, {"member": "2.6 Å into the amorphous SiO₂ from interface 2, monoclinic HfO₂(001) over amorphous SiO₂ (at Si182, which was bonded to four O)", "HSE06": 9.12, "HISS": 10.14, "r²SCAN": 8.29}, {"member": "1.6 Å into the amorphous SiO₂ from interface 2, monoclinic HfO₂(001) over amorphous SiO₂ (at Si181, which was bonded to four O)", "note": "In HSE06 these atoms have left their sites in the clean stack, by up to 1.6 Å: in charge −1 and −2, Ge268. The energies and levels of such a charge include that rearrangement.", "HSE06": 9.53, "HISS": 10.5, "r²SCAN": 8.69}, {"member": "0.7 Å into the amorphous SiO₂ from interface 2, monoclinic HfO₂(001) over amorphous SiO₂ (at Si187, which was bonded to four O)", "note": "In HSE06 these atoms have left their sites in the clean stack, by up to 2.7 Å: in charge −1 and −2, Ge268. The energies and levels of such a charge include that rearrangement.", "HSE06": 7.98, "HISS": 8.96, "r²SCAN": 7.12}], "agreement": {"margin": 0.05, "all methods": {"on_each_member's_sign": {"agree": 4, "disagree": 0}, "on_each_pair's_order": {"agree": 6, "disagree": 0}}, "HISS against HSE06": {"on_each_member's_sign": {"agree": 4, "disagree": 0}, "on_each_pair's_order": {"agree": 6, "disagree": 0}, "mean_difference": 1.03, "mean_absolute_difference_as_percent_of_the_mean_size": 11.2, "mean_absolute_difference_in_changes_between_members_as_percent_of_their_mean_size": 8.0}, "r²SCAN against HSE06": {"on_each_member's_sign": {"agree": 4, "disagree": 0}, "on_each_pair's_order": {"agree": 6, "disagree": 0}, "mean_difference": -0.845, "mean_absolute_difference_as_percent_of_the_mean_size": 9.2, "mean_absolute_difference_in_changes_between_members_as_percent_of_their_mean_size": 1.5}}}, {"quantity": "the formation energy of charge −2, in eV, with atoms exchanged with their elements and the Fermi level at the valence edge of monoclinic HfO₂", "methods_and_checks": ["Plane-wave PAW DFT, with waves that fade out about a cutoff of 510 eV and end at 561, the one k-point (¼, ¼, ¼) and 0.01 eV of Gaussian smearing. The meta-GGA r²SCAN and the screened hybrid HSE06 each relaxed all the atoms, at a fixed lattice. Each cell is a periodic stack of 200 to 350 atoms or so, and a charge's images are corrected for in a model of layered dielectrics. Each charge has the lowest form that a search found near that site with the charge kept at the defect. Where a level lies outside the stack's gap, one of its charges is only metastable, and may lie several eV over a form that gives its carrier to the bands. A layer's band edges are calculated apart, in the same functional on a k-mesh, and lined up by the potential at its inner atoms. They are the bulk material's, and lack a thin layer's confinement, though a monolayer's are those of the lone sheet. A crystal's have r²SCAN's shift from spin–orbit coupling, which nothing else has, and a glass's lie in the tails of its bands. Against 10 measured levels of dangling bonds at Si and SiC under SiO₂, HSE06 was 0.58 eV off on average (28% of the gap). That failed our check, as it did no better between like cases than predicting no change. On Si its +1/0 levels were on average 0.31 eV too low (28%), and its 0/−1 levels 0.13 eV too high (12%). On SiC those of a C adatom over a second-layer C, which may not be the measured centre, were 2.01 eV too high (62%). Against 46 measured levels of main-group defects in bulk crystals, placed in the middle of such stacks' channels, HSE06 gave a value for 43, and was 0.13 eV off on average (7% of the gap). That missed our marks, but beat predicting no change between like cases. Against 24 measured levels of transition metals placed likewise, HSE06 was 0.18 eV off on average (13% of the gap). That passed our check. Against 9 measured levels in insulators, which are less surely assigned, HSE06 gave a value for 7, and was 0.54 eV off on average (8% of the insulator's calculated gap), mostly too low. That missed our marks, but beat predicting no change between like cases. Against 36 measured valence offsets at insulators, HSE06 was 0.73 eV off on average (36% of their size), mostly too low. That missed our marks, but beat predicting no change between like cases. HSE06's isotropic hyperfine couplings were a median of 22% from 9 measured ones. That missed our marks, but beat predicting no change between like cases."], "members": [{"member": "6.2 Å into the amorphous SiO₂ from interface 2, monoclinic HfO₂(001) over amorphous SiO₂ (at Si158, which was bonded to four O)", "note": "A cell of twice the area moves HSE06's energy of charge −2 by +0.27 eV, so the values aren't converged to better than that.", "HSE06": 14.65, "HISS": 16.48, "r²SCAN": 13.04}, {"member": "2.6 Å into the amorphous SiO₂ from interface 2, monoclinic HfO₂(001) over amorphous SiO₂ (at Si182, which was bonded to four O)", "HSE06": 12.38, "HISS": 14.02, "r²SCAN": 10.79}, {"member": "1.6 Å into the amorphous SiO₂ from interface 2, monoclinic HfO₂(001) over amorphous SiO₂ (at Si181, which was bonded to four O)", "note": "In HSE06 these atoms have left their sites in the clean stack, by up to 1.6 Å: in charge −1 and −2, Ge268. The energies and levels of such a charge include that rearrangement.", "HSE06": 13.15, "HISS": 14.87, "r²SCAN": 11.51}, {"member": "0.7 Å into the amorphous SiO₂ from interface 2, monoclinic HfO₂(001) over amorphous SiO₂ (at Si187, which was bonded to four O)", "note": "In HSE06 these atoms have left their sites in the clean stack, by up to 2.7 Å: in charge −1 and −2, Ge268. The energies and levels of such a charge include that rearrangement.", "HSE06": 10.73, "HISS": 12.41, "r²SCAN": 9.11}], "agreement": {"margin": 0.05, "all methods": {"on_each_member's_sign": {"agree": 4, "disagree": 0}, "on_each_pair's_order": {"agree": 6, "disagree": 0}}, "HISS against HSE06": {"on_each_member's_sign": {"agree": 4, "disagree": 0}, "on_each_pair's_order": {"agree": 6, "disagree": 0}, "mean_difference": 1.72, "mean_absolute_difference_as_percent_of_the_mean_size": 13.5, "mean_absolute_difference_in_changes_between_members_as_percent_of_their_mean_size": 4.9}, "r²SCAN against HSE06": {"on_each_member's_sign": {"agree": 4, "disagree": 0}, "on_each_pair's_order": {"agree": 6, "disagree": 0}, "mean_difference": -1.62, "mean_absolute_difference_as_percent_of_the_mean_size": 12.7, "mean_absolute_difference_in_changes_between_members_as_percent_of_their_mean_size": 1.3}}}]}